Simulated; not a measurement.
{"formula": "CsSbO2", "space_group": "C2/c", "property": "elastic stiffness", "method": {"name": "r²SCAN, from the stresses under strains of about 1% with the atoms relaxed, at 0 K", "program": "dft", "known_error": "In our tests of r²SCAN on semiconductors and insulators without moments, the bulk modulus was typically 6% from the measured one (167 crystals), and the shear modulus 4%, mostly too high (57)."}, "notes": ["The constants are the independent ones, in Voigt's notation, with x along a and y in the plane of a and b.", "The first three moduli are a polycrystal's, as Hill's means of Reuss's and Voigt's bounds, and they give the sound speeds and the Debye temperature. The hydrostatic bulk modulus is a single crystal's, in the limit of zero pressure. The minimum conductivity is Cahill's estimate of what vibrations alone would carry in the same solid fully disordered, at high temperature, and isn't the crystal's.", "An elastically stable crystal can still have unstable vibrations.", "The values leave out spin–orbit coupling.", "The remaining notes are on the crystal's structure and ground state.", "The gap in r²SCAN is typically 20 to 30% too narrow, by our tests."], "caution": "Some of these results are doubtful; see the notes after them.", "structure": {"cell": {"a": 8.119, "b": 10.004, "c": 5.583, "beta": 121.77}, "sites": [["Cs", "4e", 0, 0.1478, 0.25], ["Sb", "4e", 0, 0.5797, 0.25], ["O", "8f", 0.1706, 0.4577, 0.2012]], "relaxed_in": "r²SCAN", "starting_structure": "a measured one from the Crystallography Open Database"}, "values": {"bulk_modulus_GPa": 24.5, "shear_modulus_GPa": 12.6, "young_modulus_GPa": 32.3, "poisson_ratio": 0.28, "elastically_stable": true, "elastic_constants_GPa": {"C11": 37.9, "C12": 15.9, "C13": 27.5, "C22": 20.5, "C23": 19.9, "C33": 79.5, "C44": 15.3, "C55": 29.2, "C66": 8.8, "C15": -1.9, "C25": 1.5, "C35": -14.1, "C46": -4.9}, "density_g_per_cm3": 4.94, "hydrostatic_bulk_modulus_GPa": 19.6, "bulk_modulus_bounds_GPa": [19.6, 29.4], "shear_modulus_bounds_GPa": [9.6, 15.6], "universal_anisotropy_index": 3.6, "bulk_over_shear_modulus": 1.94, "young_moduli_along_x_y_z_GPa": [23.1, 12.0, 47.6], "linear_compressibilities_along_x_y_z_per_TPa": [9.45, 43.7, -2.09], "longitudinal_sound_speed_km_per_s": 2.89, "transverse_sound_speed_km_per_s": 1.6, "mean_sound_speed_km_per_s": 1.78, "debye_temperature_K": 184, "minimum_lattice_thermal_conductivity_W_per_m_K": 0.41}, "ground_state": {"method": "r²SCAN", "program": "dft", "energy_above_hull_meV_per_atom": 0, "magnetic_order": "none"}, "notes_on_the_results": {"notes": ["The crystal is so anisotropic that its polycrystal's moduli are only a rough guide."]}, "run_times": {"this_property": ["r²SCAN relaxation in a fixed cell for the elastic constants, 6 runs (8 atoms, 90 k-points): from 9 s (5 steps) to 23 s (7 steps) on 16 vCPUs (AMD EPYC), summing to 78 s.", "r²SCAN relaxation in a fixed cell for the elastic constants, 3 runs (8 atoms, 90 k-points): from 11 s (1 step) to 23 s (6 steps) on 4 vCPUs (AMD EPYC), summing to 55 s.", "Together these used 24 vCPU-minutes."]}}